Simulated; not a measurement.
{"formula": "NdIrIn2", "space_group": "Cmcm", "property": "optical response and colour of a metal", "method": {"name": "r²SCAN", "program": "our DFT code", "known_error": "In our tests on 21 metals, its reflectance near 633 nm missed the measured one by 4 percentage points in the median, but by 19 to 28 in copper, TiN and AuAl₂, and in an earlier test by 38 in VN."}, "notes": ["The spectrum is that of independent particles, without local fields or spin–orbit coupling. The free electrons' damping isn't calculated, but taken as 0.1 eV. The transitions between bands are smeared by 0.1 eV, and their lifetimes, which would smooth peaks and dips, are left out.", "A reflectance is a flat surface's at normal incidence, and the colour is that of its mirror reflection in daylight. They and ε are means over polarisations. The film is free-standing and has that mean ε, and the sunlight is AM1.5G. The sphere is far smaller than the wavelength, and a value for a range is a mean over photon energy. The dip is the lowest clear local minimum from 390 to 750 nm, and its place is only rough.", "The 4f electrons of Nd are held in the core, so every transition from or to them is missing.", "The lowest plasmon is taken as the first energy at which ε₁ rises through zero with an ε₂ under 2, or under 5 if that zero is sharp. The strongest peak of energy loss can lie far higher. Over 8 eV ε₁ often grazes zero, so the plasmon can be many eV wide, and another zero could have counted. Its energy hasn't been tested against measurement.", "The remaining notes are on the crystal's structure and ground state.", "Nd is calculated as trivalent, with its 4f electrons held in the core, so their moment and levels are left out. Its PAW file is pslibrary's, regenerated with an added f projector that was set by agreement with VASP.", "The ground state's values with spin–orbit coupling are our DFT code's without it, plus the changes that VASP finds in r²SCAN, since our DFT code can't add it with our PAW files that hold 4f electrons in the core."], "structure": {"cell": {"a": 4.402, "b": 10.41, "c": 7.951}, "sites": [["Nd", "4c", 0, 0.0694, 0.25], ["Ir", "4c", 0, 0.7817, 0.25], ["In", "8f", 0, 0.3539, 0.0517]], "relaxed_in": "r²SCAN", "starting_structure": "a calculated one from the Materials Project"}, "values": {"unscreened_plasma_energy_of_free_electrons_eV": 3.95, "least_unscreened_plasma_energy_over_polarisations_eV": 3.55, "polarisation_of_plasmon_and_onset": "along c", "lowest_plasmon_eV": 12.5, "interband_onset_eV": null, "reflectance_percent": {"450 nm": 54, "550 nm": 52, "633 nm": 53, "650 nm": 53}, "permittivity_at_633_nm": {"ε1": 3.6, "ε2": 20}, "dip_in_reflectance": {"wavelength_nm": 500, "reflectance_percent": 49}, "interband_ε2": {"0.5 eV": 44, "0.75 eV": 29, "1 eV": 25, "1.25 eV": 19, "1.5 eV": 19, "2 eV": 20, "3 eV": 18, "5 eV": 8.5}, "colour_CIELAB": {"L*": 77, "a*": 3, "b*": -1, "C*": 3}, "sunlight_absorbed_by_an_opaque_piece_percent": 45, "daylight_through_a_10_nm_film_percent": 23, "width_of_hyperbolic_range_eV": 0.0, "absorption_of_a_small_sphere_in_water_um2_per_um3": {"400 to 700 nm": 13, "700 to 1350 nm": 6.0}, "mean_interband_ε2_from_800_to_2500_nm": 25}, "ground_state": {"method": "r²SCAN", "program": "our DFT code", "energy_above_hull_meV_per_atom": 0, "magnetic_order_without_4f_moments": "none"}, "notes_on_the_results": {"notes": ["The free electrons' plasma energy is 3.95 eV (4.0 along a, 3.6 along b and 4.3 along c). The plasmon is given for light polarised along c, where the crystal conducts best. That polarisation's ε₁ first rises through zero at 1.38 eV, but with an ε₂ of 15 that is too damped to count as a plasmon. The lowest zero that is sharp, or has little loss, is the plasmon at 12.50 eV.", "For light polarised along c, the ε₂ of the transitions between bands is already over 1 at 0.3 eV, the lowest energy that is looked at, so no onset is given. A clear window, in which it stays under 1 just above the plasmon, is looked for only where the plasmon lies under 5 eV.", "At 633 nm, by axis, ε is −5.3 + 20i along a, 10 + 22i along b and 5.8 + 20i along c. Depending on the polarisation, it reflects 59% along a, 50% along b and 50% along c, a contrast of 9 points.", "The absorption of a small sphere of it in water has no strong, clear peak between 0.5 and 5 eV, but rises to 60 μm² per μm³ by 5 eV. The sphere's plasmon needs ε₁ near −3.5 and a small ε₂.", "From 4.27 eV to 5.11 eV, ε₁ is negative for one polarisation and positive for another, and that is the widest of several such stretches. But to count as hyperbolic it has to be larger in size than ε₂ in both, and no such range is 0.05 eV wide. Within that stretch it comes nearest at 4.76 eV, where ε is 2.4 + 8.0i along a, −3.2 + 8.2i along b and −1.3 + 7.8i along c."]}, "run_times": {"this_property": ["Our DFT code, r²SCAN single point with independent-particle optics (8 atoms, 400 k-points, 72 empty bands): 34 min on 4 vCPUs (AMD EPYC)."]}}